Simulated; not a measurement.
{"formula": "Ba2RhNbO6", "space_group": "Fm-3m", "property": "elastic stiffness", "method": {"name": "r²SCAN, from the stresses under strains of about 1% with the atoms relaxed, at 0 K", "program": "dft", "known_error": "In our tests of r²SCAN on semiconductors and insulators without moments, the bulk modulus was typically 6% from the measured one (167 crystals), and the shear modulus 4%, mostly too high (57)."}, "notes": ["The constants are the independent ones, in Voigt's notation.", "The first three moduli are a polycrystal's, as Hill's means of Reuss's and Voigt's bounds, and they give the sound speeds and the Debye temperature. The hydrostatic bulk modulus is a single crystal's, in the limit of zero pressure. The minimum conductivity is Cahill's estimate of what vibrations alone would carry in the same solid fully disordered, at high temperature, and isn't the crystal's.", "An elastically stable crystal can still have unstable vibrations.", "The remaining notes are on the crystal's structure and ground state.", "In our tests on compounds of Rh, Ir, Pd, Pt or Au with oxygen or a halogen, the gap in r²SCAN was typically 30 to 50% narrower than HSE06's, which may itself be too wide."], "caution": "The crystal's structure or ground state is in some doubt; see the notes after the results.", "structure": {"cell": {"a": 8.098}, "sites": [["Ba", "8c", 0.25, 0.25, 0.25], ["Rh", "4a", 0, 0, 0], ["Nb", "4b", 0.5, 0.5, 0.5], ["O", "24e", 0.254, 0, 0]], "relaxed_in": "r²SCAN", "starting_structure": "a calculated one from the Alexandria database"}, "values": {"bulk_modulus_GPa": 176, "shear_modulus_GPa": 98.9, "young_modulus_GPa": 250, "poisson_ratio": 0.26, "elastically_stable": true, "elastic_constants_GPa": {"C11": 332, "C12": 98.5, "C44": 88.5}, "density_g_per_cm3": 7.08, "hydrostatic_bulk_modulus_GPa": 176, "bulk_modulus_bounds_GPa": [176, 176], "shear_modulus_bounds_GPa": [98.0, 99.7], "universal_anisotropy_index": 0.09, "bulk_over_shear_modulus": 1.78, "young_moduli_along_x_y_z_GPa": [287, 287, 287], "linear_compressibilities_along_x_y_z_per_TPa": [1.89, 1.89, 1.89], "longitudinal_sound_speed_km_per_s": 6.59, "transverse_sound_speed_km_per_s": 3.74, "mean_sound_speed_km_per_s": 4.15, "debye_temperature_K": 522, "minimum_lattice_thermal_conductivity_W_per_m_K": 1.4}, "ground_state": {"method": "r²SCAN", "program": "dft", "energy_above_hull_meV_per_atom": 12, "magnetic_order": "none"}, "notes_on_the_results": {"notes": ["The remaining notes are on the crystal's structure and ground state.", "The crystal lies 12 meV per atom above another structure of this formula, one built by analogy with a form of Ba₂CrNbO₆, in space group P6_3/mmc."]}, "run_times": {"this_property": ["r²SCAN relaxation in a fixed cell for the elastic constants, 2 runs (10 atoms, 5×5×5 k-mesh, 4 steps): 15 to 16 s each on 4 vCPUs (AMD EPYC)."]}}